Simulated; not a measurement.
{"formula": "NbP2S8", "space_group": "P-4n2", "property": "elastic stiffness", "method": {"name": "r²SCAN, from the stresses under strains of about 1% with the atoms relaxed, at 0 K", "program": "dft", "known_error": "In our tests of r²SCAN on semiconductors and insulators without moments, the bulk modulus was typically 6% from the measured one (167 crystals), and the shear modulus 4%, mostly too high (57)."}, "notes": ["The constants are the independent ones, in Voigt's notation, with x along a and y in the plane of a and b.", "The first three moduli are a polycrystal's, as Hill's means of Reuss's and Voigt's bounds, and they give the sound speeds and the Debye temperature. The hydrostatic bulk modulus is a single crystal's, in the limit of zero pressure. The minimum conductivity is Cahill's estimate of what vibrations alone would carry in the same solid fully disordered, at high temperature, and isn't the crystal's.", "An elastically stable crystal can still have unstable vibrations.", "The remaining notes are on the crystal's structure and ground state.", "The gap in r²SCAN is typically 20 to 30% too narrow, by our tests."], "caution": "Some of these results are doubtful; see the notes after them.", "values": {"bulk_modulus_GPa": 15.1, "shear_modulus_GPa": 7.4, "young_modulus_GPa": 19.1, "poisson_ratio": 0.29, "elastically_stable": true, "elastic_constants_GPa": {"C11": 49.7, "C12": 13.8, "C13": 8.6, "C33": 11.3, "C44": 3.6, "C66": 12.2}, "density_g_per_cm3": 2.44, "hydrostatic_bulk_modulus_GPa": 11.0, "bulk_modulus_bounds_GPa": [11.0, 19.2], "shear_modulus_bounds_GPa": [5.6, 9.2], "universal_anisotropy_index": 4.0, "bulk_over_shear_modulus": 2.04, "young_moduli_along_x_y_z_GPa": [41.9, 41.9, 9.0], "linear_compressibilities_along_x_y_z_per_TPa": [4.74, 4.74, 81.3], "longitudinal_sound_speed_km_per_s": 3.2, "transverse_sound_speed_km_per_s": 1.74, "mean_sound_speed_km_per_s": 1.94, "debye_temperature_K": 197, "minimum_lattice_thermal_conductivity_W_per_m_K": 0.43}, "structure": {"cell": {"a": 12.155, "c": 7.579}, "sites": [["Nb", "4f", 0.0832, 0.4168, 0.25], ["P", "8i", 0.075, 0.1737, 0.0746], ["S", "8i", 0.0095, 0.7762, 0.2863], ["S", "8i", 0.0214, 0.8537, 0.8456], ["S", "8i", 0.0582, 0.5591, 0.4868], ["S", "8i", 0.1843, 0.2874, 0.0089]], "relaxed_in": "r²SCAN", "starting_structure": "a measured one from the Crystallography Open Database"}, "ground_state": {"method": "r²SCAN", "program": "dft", "energy_above_hull_meV_per_atom": 0, "magnetic_order": "none"}, "notes_on_the_results": {"notes": ["The crystal is so anisotropic that its polycrystal's moduli are only a rough guide.", "The remaining notes are on the crystal's structure and ground state.", "Its volume ends 7% larger than in the measured structure from which it began, which is beyond the usual error."]}, "run_times": {"this_property": ["r²SCAN relaxation in a fixed cell for the elastic constants, 5 runs (44 atoms, 16 k-points): from 24 s (3 steps) to 73 s (7 steps) on 16 vCPUs (AMD EPYC), summing to 4.6 min."]}}